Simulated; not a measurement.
{"formula": "BaCa2P2", "space_group": "P-3m1", "property": "lattice thermal conductivity", "of": {"temperature_K": 600}, "method": {"name": "the phonons' Boltzmann equation with three-phonon, four-phonon and isotope scattering, and wave-like tunnelling between branches, on forces from r²SCAN+rVV10", "program": "The DFT code, phono3py 4.13 and FourPhonon 1.3, with our own scripts for the force constants", "known_error": "In our test of r²SCAN near 300 K on 44 crystals that are bonded in three dimensions, it lay typically 13% above single crystals' measured values and 50% above polycrystals', and one in ten was off by a factor of 2."}, "notes": ["The crystal is taken as perfectly ordered, and any mixing of its elements on one kind of site, as in a solid solution, would usually lower the conductivity, and greatly if their masses differ widely.", "The conductivity is a mean over directions, for the perfect lattice as it is at 0 K, whether or not that survives to this temperature.", "The force constants were fitted to the forces in 114 randomly displaced supercells, with Born charges found by perturbation theory with r²SCAN.", "The strongest bonds set the cubic forces' share, which says little of a loosely held atom.", "The carriers' medians are weighted by the heat that each mode carries, and that of the free path needn't be the product of the other two. These medians follow whichever modes still carry the heat, so more scattering can raise them.", "Branches are counted from the lowest at each wavevector.", "The phonons' mesh has 2,601 wavevectors, and a listed mode's share of the heat is that of all its equivalent wavevectors together. The modes nearest Γ also stand for the longer waves that the mesh misses, so their shares, and those of the lowest frequencies, depend on the mesh.", "Tunnelling between branches is in the conductivity, and is left out of the shares of the heat and of the medians.", "The grains' walls are taken to scatter every phonon. The values by axis within one grain have the bulk crystal's tunnelling.", "Wavevectors q are in the reciprocal axes of the conventional cell.", "The remaining notes are on the crystal's structure and ground state.", "The gap in r²SCAN+rVV10 is typically 20 to 30% too narrow, by our tests."], "structure": {"cell": {"a": 4.752, "c": 7.807}, "sites": [["Ba", "1a", 0, 0, 0], ["Ca", "2d", "1/3", "2/3", 0.3622], ["P", "2d", "1/3", "2/3", 0.7418]], "relaxed_in": "r²SCAN+rVV10", "starting_structure": "a calculated one, made by putting other elements into a structure from the Materials Project or the Crystallography Open Database and relaxing it with the learned potential PET-OMat"}, "values": {"conductivity_W_per_m_K": 2.1, "conductivity_by_axis_W_per_m_K": {"a": 2.2, "b": 2.2, "c": 1.7}, "isotopically_pure_conductivity_W_per_m_K": 2.1, "conductivity_in_100_nm_grains_W_per_m_K": 1.5, "conductivity_by_axis_within_one_100_nm_grain_W_per_m_K": {"a": 1.7, "b": 1.7, "c": 1.2}, "frequency_below_which_heat_is_carried_in_100_nm_grains_cm-1": {"50%": 62, "90%": 245}, "percent_of_heat_by_the_lowest_three_branches_in_100_nm_grains": 60, "lattice_thermal_diffusivity_mm2_per_s": 1.5, "isochoric_heat_capacity_MJ_per_m3_K": 1.33, "heat_carriers": {"median_free_path_nm": 21, "median_speed_km_per_s": 2.5, "median_lifetime_ps": 7.3, "percent_of_heat_capacity_that_carries_half_the_heat": 1.1}, "frequency_below_which_heat_is_carried_cm-1": {"50%": 47, "90%": 188}, "percent_of_heat_by_frequency_cm-1": {"0 to 50": 52, "50 to 100": 22, "100 to 150": 11, "150 to 200": 5, "200 to 250": 3, "250 to 300": 7}, "percent_of_heat_by_branch": {"1": 22, "2": 26, "3": 22, "4": 6, "5": 4, "6": 5, "7 to 15": 15}, "modes_that_carry_the_most_heat": [{"branch": 3, "at": "q = (1/17, 0, 0)", "equivalent_wavevectors": 6, "frequency_cm-1": 24, "speed_km_per_s": 4.9, "lifetime_ps": 39, "percent_of_heat": 5.4}, {"branch": 2, "at": "q = (1/17, 0, 1/9)", "equivalent_wavevectors": 6, "frequency_cm-1": 21, "speed_km_per_s": 3.1, "lifetime_ps": 81, "percent_of_heat": 4.1}, {"branch": 3, "at": "q = (0, 1/17, 1/9)", "equivalent_wavevectors": 6, "frequency_cm-1": 35, "speed_km_per_s": 5.0, "lifetime_ps": 20, "percent_of_heat": 2.6}, {"branch": 1, "at": "q = (1/17, 0, 1/9)", "equivalent_wavevectors": 6, "frequency_cm-1": 17, "speed_km_per_s": 2.5, "lifetime_ps": 71, "percent_of_heat": 2.3}, {"branch": 2, "at": "q = (1/17, 0, 0)", "equivalent_wavevectors": 6, "frequency_cm-1": 16, "speed_km_per_s": 3.3, "lifetime_ps": 35, "percent_of_heat": 2.2}, {"branch": 1, "at": "q = (1/17, 0, 0)", "equivalent_wavevectors": 6, "frequency_cm-1": 12, "speed_km_per_s": 2.6, "lifetime_ps": 48, "percent_of_heat": 1.9}, {"branch": 3, "at": "q = (0, 0, 1/9)", "equivalent_wavevectors": 2, "frequency_cm-1": 20, "speed_km_per_s": 4.3, "lifetime_ps": 46, "percent_of_heat": 1.8}, {"branch": 1, "at": "q = (0, 1/17, 1/9)", "equivalent_wavevectors": 6, "frequency_cm-1": 17, "speed_km_per_s": 2.5, "lifetime_ps": 52, "percent_of_heat": 1.6}], "heat_capacity_weighted_anharmonic_linewidth_percent_of_frequency": 3.5, "cubic_forces_at_classical_thermal_displacements_percent_of_harmonic": 26, "four_phonon_percent_of_heat_carrying_phonons_scattering": 13, "tunnelling_percent_of_conductivity": 7}, "ground_state": {"method": "r²SCAN+rVV10", "program": "dft", "energy_above_hull_meV_per_atom": 0, "magnetic_order": "none"}, "notes_on_the_results": {"notes": ["The conductivity would be 15% higher without four-phonon scattering, and 1% lower in the relaxation-time approximation.", "Our own correction for the longest sound waves, which phono3py's mesh samples poorly, gives 10% of the conductivity.", "Tunnelling isn't calculated again for the mean values without four-phonon scattering, with one isotope of each element and in grains, but is held at 0.14 W/(m K).", "By the fitted force constants, the lowest optical mode at Γ is 87 cm⁻¹, moving the atoms mostly perpendicular to c, with 51% of its kinetic energy on Ba, 29% on Ca and 20% on P; and the lowest mode of the waves that double the cell, at A, is 53 cm⁻¹, moving the atoms mostly perpendicular to c, with 92% of its kinetic energy on Ba.", "A separate calculation of its harmonic spectrum, by frozen waves, found no imaginary mode at its own wavevectors."]}, "run_times": {"this_property": ["Drawing of randomly displaced supercells: 1 s on 4 vCPUs (AMD EPYC).", "r²SCAN+rVV10 single point, 64 runs: from 5 s (20 atoms, 16 k-points) to 17 s (30 atoms, 18 k-points) on 16 vCPUs, summing to 10 min.", "r²SCAN+rVV10 single point, 54 runs: from 11 s (20 atoms, 2×2×2 k-mesh) to 23 s (25 atoms, 2×2×2 k-mesh) on 4 vCPUs (AMD EPYC), summing to 15 min.", "r²SCAN DFPT permittivity and Born charges with their ground state (5 atoms, 144 k-points, further k-points of its own for the field's response): 25 s on 4 vCPUs (AMD EPYC).", "phono3py and FourPhonon, phonon Boltzmann transport with three-phonon scattering and randomly sampled four-phonon processes, after a fit of force constants to given forces (5 atoms, 2,601 three-phonon q-points): 2.6 min on 16 vCPUs (Intel Xeon).", "Together these used 4.5 vCPU-hours."]}}